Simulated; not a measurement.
{"formula": "CuGa2O4", "space_group": "I4_1/amd", "property": "band gap", "method": {"name": "HSE06, without phonons or spin–orbit coupling", "program": "dft", "known_error": "In our tests on nine magnetic oxides of copper, HSE06's gap was always wider than the measured one, by 1.4 eV on average."}, "notes": ["Whether the gap is direct is judged in the zone of the magnetic cell, which is 4 times as large as the crystal's primitive cell and folds its bands.", "Excitations within a partly filled d shell can absorb light far below this gap.", "The remaining notes are on the crystal's structure and ground state.", "r²SCAN can choose the wrong magnetic order, or give one to a crystal that really has none."], "caution": "The crystal's structure or ground state is in some doubt; see the notes after the results.", "values": {"band_gap_eV": 3.08, "gap_type": "direct", "least_direct_gap_eV": 3.08, "sizes_of_the_largest_moments_within_atomic_spheres_μB": {"Cu": 0.79}}, "measured": ["Measured on CuGa2O4 (amorphous): optical gap 3.59 eV (film, as-deposited by RF sputtering, not crystallized, Tauc plot)."], "structure": {"origin_choice": 2, "cell": {"a": 6.041, "c": 7.828}, "sites": [["Cu", "4a", 0, 0.75, 0.125], ["Ga", "8d", 0, 0, 0.5], ["O", "16h", 0, 0.0337, 0.2488]], "relaxed_in": "r²SCAN", "starting_structure": "a calculated one from the Alexandria database"}, "ground_state": {"method": "r²SCAN", "program": "dft", "energy_above_hull_meV_per_atom": 73, "band_gap_eV": 0.54, "magnetic_order": "antiferromagnetic"}, "notes_on_the_results": {"notes": ["The remaining notes are on the crystal's structure and ground state.", "The crystal's relaxation began in space group Fd-3m with 14 atoms in the primitive cell, and didn't keep that symmetry.", "Another structure of this formula, one from the Materials Project in space group Imma, lies 38 meV per atom below the crystal."]}, "run_times": {"this_property": ["HSE06 single point with band energies (56 atoms, 12 k-points, bands at 9 k-points, spin-polarised): 72 s on 32 vCPUs (AMD EPYC)."]}}